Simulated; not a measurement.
{"formula": "Cs2NaCaCl5", "space_group": "Cmc2_1", "property": "refractive index and optical absorption", "method": {"name": "r²SCAN+rVV10 by independent particles, moved to HSE06's gap, without excitons, local fields, phonons or spin–orbit coupling", "program": "dft", "known_error": "In our tests on 54 crystals with direct gaps over 1.2 eV, it missed the refractive index measured below the gap by 3% on average, while Abbe numbers were about a quarter too high, and absorption near the edge was often only half the measured."}, "notes": ["The onsets rest on HSE06's gap, which is too narrow in such halides, and leave out excitons, which lower a real edge and so take back part of that error. In our tests on five, that gap lay from 1.5 eV under the measured edge of absorption to 0.3 above it.", "The remaining notes are on the crystal's structure and ground state.", "The gap of a halide in r²SCAN+rVV10 is typically 25 to 35% too narrow, by our tests."], "caution": "The crystal's structure or ground state is in some doubt; see the notes after the results.", "structure": {"cell": {"a": 4.29, "b": 18.511, "c": 14.25}, "sites": [["Cs", "4a", 0, 0.1073, 0], ["Cs", "4a", 0, 0.1399, 0.3947], ["Na", "4a", 0, 0.4891, 0.2217], ["Ca", "4a", 0, 0.2062, 0.6823], ["Cl", "4a", 0, 0.0623, 0.6374], ["Cl", "4a", 0, 0.2833, 0.0588], ["Cl", "4a", 0, 0.3142, 0.3058], ["Cl", "4a", 0, 0.3546, 0.6949], ["Cl", "4a", 0, 0.495, 0.9021]], "relaxed_in": "r²SCAN+rVV10", "starting_structure": "a calculated one from the Alexandria database"}, "values": {"refractive_index_at_long_wavelengths": 1.62, "electronic_permittivity": 2.64, "refractive_index_at_589_nm": 1.64, "refractive_index_at_589_nm_by_polarisation": {"along a": 1.65, "along b": 1.65, "along c": 1.63}, "birefringence_at_long_wavelengths": 0.016, "birefringence_at_589_nm": 0.017, "abbe_number": 48, "onset_of_direct_absorption_at_1_per_μm_eV": 6.34, "onset_above_band_gap_eV": 0.09, "onset_of_direct_absorption_at_10_per_μm_eV": 7.17, "direct_absorption_at_589_nm_per_μm": 0, "efficiency_of_an_ideal_solar_cell_0.5_μm_thick_by_direct_absorption_percent": 0.0}, "ground_state": {"method": "r²SCAN+rVV10", "program": "dft", "energy_above_hull_meV_per_atom": 61, "magnetic_order": "none"}, "notes_on_the_results": {"notes": ["Every transition is moved up by 0.80 eV, which makes the least direct gap 6.26 eV, as in HSE06. That is also its band gap, to within 0.02 eV.", "The transition across r²SCAN+rVV10's least direct gap, at Γ, is allowed: its Kane energy 2|p|²/m is 1.55 eV, as a mean over polarisations (1.6 along a, 3.0 along b and 0.00 along c). That is summed over the 4 transitions within about 0.03 eV of the lowest.", "Some polarisation reaches 1 per μm at 6.29 eV, and at 6.44 eV all of them do, a spread of 0.15 eV. By axis, it is first reached at 6.32 eV along a, 6.29 eV along b and 6.44 eV along c.", "Up to 13 eV, the mean ε₂, smoothed by 0.1 eV, has a peak of 3.6 at 9.6 eV.", "The remaining notes are on the crystal's structure and ground state.", "The crystal's relaxation moved far from the starting structure."]}, "run_times": {"this_property": ["HSE06 single point with band energies (18 atoms, 10 k-points, bands at 5 k-points): 30 s on 16 vCPUs (Intel Xeon).", "r²SCAN+rVV10 single point with independent-particle optics (18 atoms, 40 k-points, 20-point k-mesh for the optics, 181 bands, k·p interpolation between the k-points): 2.1 min on 4 vCPUs (Intel Xeon).", "r²SCAN+rVV10 single point with independent-particle optics (18 atoms, 40 k-points, 1 k-point for the optics, 64 empty bands): 81 s on 4 vCPUs (Intel Xeon).", "Together these used 22 vCPU-minutes."]}}